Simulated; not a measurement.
{"formula": "Ba2CeAg5S6", "space_group": "C2/m", "property": "relaxed structure and formation energy", "method": {"name": "r²SCAN", "program": "dft", "known_error": "On compounds other than oxides and halides in our tests, it missed measured formation enthalpies by 0.06 eV per atom and volumes by 1.6% on average. Its competing phases and elements may have used any of our builds. Put on one zero, their energies agreed within 0.13 meV per atom in nine of ten, but about one magnetic run in fifty ended in another state."}, "notes": ["A learned potential took the relaxation's first steps, and DFT finished it. No distortion of lower symmetry was looked for, except any that an order of spins or orbitals brings, so the crystal may be unstable against one.", "The hull is built from a list of measured and predicted phases of these elements, in the same method. Most of those were relaxed by a learned potential and then loosely by DFT, which in a few left the potential's cell as it was.", "In our tests the cohesive energies of 22 transition metals missed by 0.4 eV per atom on average, and a compound carries its elements' errors in proportion.", "A label such as Ag1 counts that element's sites, in the structure's order.", "Our list of phases has no other structure of this formula, so none was compared.", "r²SCAN leaves the 4f electron of trivalent Ce at the Fermi level, which can make an insulator a metal. A partly filled 4f shell has several states in r²SCAN, and a calculation can end in one that is up to 0.1 eV per atom above the lowest.", "Beside the open 4f shell of trivalent Ce, Eu or Yb, the gap in r²SCAN usually opens at the 4f levels, and was 4 to 8 times too narrow in our tests on five oxides.", "r²SCAN can choose the wrong magnetic order, or give one to a crystal that really has none.", "The moment on Ce is the spin alone, without the orbital moment, which opposes the spin and is usually larger."], "caution": "Some of these results are doubtful; see the notes after them.", "values": {"formation_energy_eV_per_atom": -1.251, "energy_above_hull_meV_per_atom": 0, "cohesive_energy_eV_per_atom": 4.12, "band_gap_eV": 0.75, "gap_is_direct": false, "least_direct_gap_eV": 0.8, "density_g_per_cm3": 5.71, "volume_Å3_per_atom": 23.83, "magnetic_order": "ferromagnetic", "kind_of_order_is_decided_in_this_method": false, "net_moment_μB_per_formula_unit": 1.0, "dimensions_of_bonding": 3, "is_polar": false, "nearest_neighbours_Å": {"Ag–S": 2.4, "Ce–S": 2.87, "Ba–S": 3.19}, "neighbours": {"Ag1": "2 S at 2.40 Å (180° apart) and 6 Ag (2 at 2.84 and 4 at 2.98 Å)", "Ag2": "4 S (3 at 2.59 and 1 at 2.71 Å), 1 Ag at 2.84 Å and 2 Ce at 3.52 Å [AgS₄, with angles of 97, 106, 110 and 117°]", "Ag3": "4 S (1 at 2.56, 2 at 2.62 and 1 at 2.92 Å) and 2 Ag at 2.98 Å [AgS₄, with angles of 90, 97, 108 and 125°]", "Ba": "7 S at 3.19 to 3.29 Å", "Ce": "6 S (2 at 2.87 and 4 at 2.89 Å) and 4 Ag at 3.52 Å [CeS₆ octahedron, angles 85 to 95°]", "S1": "1 Ag at 2.59 Å, 2 Ce at 2.89 Å and 3 Ba (1 at 3.24 and 2 at 3.29 Å)", "S2": "5 Ag at 2.40 to 2.92 Å and 2 Ba at 3.22 Å", "S3": "3 Ag (1 at 2.56 and 2 at 2.59 Å), 1 Ce at 2.87 Å and 2 Ba at 3.19 Å"}, "shortest_distances_of_other_pairs_Å": {"Ag–Ba": 3.84}, "lowest_mixture_of_other_formulas": [{"formula": "Ba2CeAg2S5", "space_group": "C2/m", "share_of_atoms": 0.714, "formation_energy_eV_per_atom": -1.691, "structure_is_by_analogy": true}, {"formula": "Ag2S", "space_group": "Cmcm", "share_of_atoms": 0.214, "formation_energy_eV_per_atom": -0.125, "structure_is_from": "the Materials Project"}, {"formula": "Ag", "share_of_atoms": 0.071}], "energy_above_that_mixture_meV_per_atom": -16}, "structure": {"cell": {"a": 14.004, "b": 4.252, "c": 11.244, "beta": 94.79}, "sites": [["Ag", "2a", 0, 0, 0], ["Ag", "4i", 0.0194, 0, 0.2533], ["Ag", "4i", 0.3562, 0, 0.0371], ["Ba", "4i", 0.2515, 0, 0.7078], ["Ce", "2d", 0, 0.5, 0.5], ["S", "4i", 0.1307, 0, 0.4489], ["S", "4i", 0.1583, 0, 0.0998], ["S", "4i", 0.4141, 0, 0.2594]], "relaxed_in": "r²SCAN", "before_relaxation": {"source": "a calculated one, made by putting other elements into a structure from the Materials Project or the Crystallography Open Database and relaxing it with the learned potential PET-OMat", "space_group": "C2/m", "cell": {"a": 14.097, "b": 4.271, "c": 11.294, "beta": 95.16}, "sites": [["Ag", "2a", 0, 0, 0], ["Ag", "4i", 0.0178, 0, 0.2561], ["Ag", "4i", 0.354, 0, 0.0381], ["Ba", "4i", 0.2524, 0, 0.7067], ["Ce", "2d", 0, 0.5, 0.5], ["S", "4i", 0.1285, 0, 0.4507], ["S", "4i", 0.1568, 0, 0.1003], ["S", "4i", 0.4129, 0, 0.2615]]}}, "notes_on_the_results": {"notes": ["Another state ties with parallel spins, which are shown by convention.", "Through its 2 S, Ag1 shares corners with 8 Ag (Ag–S–Ag 67 to 138°) and 4 Ba. Through its 4 S, Ag2 shares edges with 3 Ba and 2 Ce, and corners with 8 Ag (Ag–S–Ag 67 to 154°) and 3 Ba. Through its 4 S, Ag3 shares edges with 2 Ag and 3 Ba, and corners with 10 Ag (Ag–S–Ag 73 to 154°), 2 Ba and 1 Ce. Through its 7 S, Ba shares faces with 2 Ba, edges with 6 Ag, 2 Ba and 3 Ce, and corners with 7 Ag and 2 Ce. Through its 6 S, Ce shares edges with 4 Ag, 6 Ba and 2 Ce, and corners with 2 Ag and 4 Ba.", "The formation energy is relative to fcc Ag, bcc Ba, fcc Ce and orthorhombic S₈.", "The relaxed crystal is itself among the listed phases, one built by analogy with a form of Ba₂LaAg₅S₆.", "The magnetic order is undecided, since the lowest states are too close to rank with confidence.", "The gap depends on the order: in r²SCAN and on the same k-points, another state, with opposed spins and no net moment, has a gap that is 0.07 eV wider.", "The band gap is indirect, from the zone-boundary point k = (0.5, 0.5, 0) to the zone-boundary point k = (1, 0, −0.5). Both edges of the gap belong to the majority spin. The least direct gap within one spin lies at the zone-boundary point k = (1, 0, −0.5). Here k is in the reciprocal axes of the conventional cell."]}, "run_times": {"relaxation_and_ground_state": ["The learned potential PET-MAD, first guess at the structure, which DFT may not use (14 atoms): 13 s on 4 vCPUs (AMD EPYC).", "r²SCAN single point, 3 runs (14 atoms, spin-polarised): from 82 s (48 k-points, light settings) to 3.0 min (36 k-points) on 4 vCPUs (Intel Xeon), summing to 5.9 min.", "r²SCAN single point, 5 runs (spin-polarised): from 19 s (28 atoms, 20 k-points, light settings) to 3.6 min (14 atoms, 192 k-points) on 16 vCPUs, summing to 6.0 min.", "r²SCAN relaxation (14 atoms, 60 k-points, spin-polarised, 7 steps): 98 s on 16 vCPUs (AMD EPYC).", "r²SCAN single point (14 atoms, 40 k-points, light settings): 22 s on 4 vCPUs (Intel Xeon).", "r²SCAN single point, 3 runs (28 atoms, spin-polarised): from 17 s (24 k-points, light settings) to 47 s (60 k-points) on 16 vCPUs (AMD EPYC), summing to 86 s.", "r²SCAN single point with band energies, 2 runs (14 atoms, 120 k-points, spin-polarised): 60 s (bands at 133 k-points) and 1.8 min (bands at 25 k-points) on 16 vCPUs.", "Together these used 3.6 vCPU-hours."]}}